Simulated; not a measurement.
{"material": "amorphous Sc₂O₃ on Ga₂AsP", "family": "amorphous insulators on silicon, germanium and other cubic channels", "design": {"channel": "Ga2AsP", "host": "Sc", "guest": null, "share": 0.3, "nitrogen": 0}, "what": "one periodic stack of amorphous Sc₂O₃ and Ga₂AsP(001), with two interfaces", "formula": "Ga48Sc52As20O90P20", "method": "A stack is periodic, with two abrupt interfaces on Ga₂AsP(001), and has no native oxide, interlayer, hydrogen or fixed charge. Both of the channel's faces end in Ga. The insulator has just enough extra anions to take the electrons of the faces' cut bonds. The channel is an unstrained, ordered cell of eight atoms, and not a random alloy. The insulator was melted and quenched between the faces by the learned potential PET-MAD, with every mass set to 25 u, under restraints that keep the channel whole, its back bonds free of anions, the anions apart and the film unpolarised. Then r²SCAN relaxed it for up to about eight steps at one k-point, with the channel's inner planes held, and lined up the two sides by the potentials at their atoms. The insulator's edges are medians over 6 cells of the glass alone, which PET-MAD quenched and r²SCAN relaxed. They are from PBE0 with 1/ε∞ of exact exchange, in one snapshot of PET-MAD's zero-point and 300 K vibrations. The channel's edges are HSE06's at r²SCAN's lattice, with the valence edge raised as spin–orbit coupling raises r²SCAN's. The code is our DFT code, but for the channel's lattice and spin–orbit shift and the glass's ε∞, which are VASP's.", "check_against_measurements": {"summary": "This method failed its check, against internal photoemission from one group on 12 channels and photoemission from seven groups on silicon. Between channels, a change in the insulator's conduction edge over the channel's valence edge was 0.68 eV off (root mean square), where 0.5 was allowed and predicting no change gives 0.70. A change of insulator was 0.69 eV off for electrons, against 0.64, and 0.87 for holes, against 0.92. Without silica, both were about twice as far off as predicting no change. Against internal photoemission, the conduction edges of insulators other than silica lay 0.5 eV too low on silicon, on average, and 0.5 eV too high on germanium. Barriers for holes were 0.7 eV too high on average, and Al₂O₃'s and HfO₂'s on silicon 0.9 to 2.3 eV too high. Nine of the alloy channels weren't compared, SiGe among them. The channel's gap, which the barrier for electrons subtracts, is unchecked, as are the density, the permittivity and the bonds.", "properties": {}}, "caveats": ["The potential feels no long-range field, and it sets where the ions near the interface end up, and so the interface's dipole. Melting eight pairs again in r²SCAN moved their mean barriers by up to 0.7 eV, and the standard errors leave that out.", "A stack has a gap if r²SCAN gives it over 0.3 eV at its one k-point. The others are averaged in, and the mean is unsound if they are the majority.", "By our own rule, a cell is partly crystallised if its cations' strongest Bragg peak is over half a perfect crystal's. Glassy ones have 0.15 to 0.4 of it, and some lie between.", "The hybrid's gaps of these glasses can miss those of real films by about 2 eV either way. Silica's is 9.9 eV against a measured 8.9 (Afanas'ev and Stesmans, 2000)."], "this_stack": {"electron_barrier_ev": 1.176, "hole_barrier_ev": 2.786, "r2scan_gap_at_one_k_point_ev": 1.784}, "mean_of_all_stacks": {"electron_barrier_ev": 1.44, "hole_barrier_ev": 2.522, "percent_with_a_gap": 100.0}, "partly_crystallised": false, "strongest_bragg_peak_of_the_cations": 0.339, "mean_atom_of_the_channel_faces": {"bonds_to_insulator_anions": 2.0, "bonds_to_insulator_cations": 0.062, "bonds_along_the_face": 0.0, "share_with_under_four_bonds": 0.062}, "largest_force_left_ev_angstrom": 0.139, "quench_ps": 13.8, "structure_from_learned_potential": {"lattice_angstrom": [[11.115, 0.0, 0.0], [0.0, 11.115, 0.0], [0.0, 0.0, 31.787]], "sites_fractional": [["Ga", 0.0231, 0.0129, 0.4337], ["Ga", 0.2212, 0.2461, 0.4432], ["Ga", 0.0317, 0.5283, 0.4385], ["Ga", 0.2506, 0.7584, 0.4326], ["Ga", 0.521, 0.9937, 0.454], ["Ga", 0.7281, 0.2266, 0.4376], ["Ga", 0.5179, 0.5176, 0.4439], ["Ga", 0.7326, 0.7298, 0.445], ["P", 0.1283, 0.3809, 0.3944], ["As", 0.3794, 0.1236, 0.4059], ["P", 0.127, 0.8786, 0.3904], ["As", 0.3857, 0.627, 0.3937], ["P", 0.6177, 0.3708, 0.398], ["As", 0.8733, 0.1233, 0.3926], ["P", 0.6202, 0.8674, 0.3999], ["As", 0.8791, 0.6323, 0.3971], ["Ga", 0.0052, 0.2526, 0.3503], ["Ga", 0.2548, 0.0063, 0.3521], ["Ga", 0.003, 0.752, 0.3494], ["Ga", 0.2518, 0.5028, 0.3507], ["Ga", 0.4981, 0.247, 0.3534], ["Ga", 0.7416, 0.9945, 0.3519], ["Ga", 0.5067, 0.7525, 0.3501], ["Ga", 0.7474, 0.4983, 0.3531], ["P", 0.125, 0.125, 0.306], ["As", 0.375, 0.375, 0.306], ["P", 0.125, 0.625, 0.306], ["As", 0.375, 0.875, 0.306], ["P", 0.625, 0.125, 0.306], ["As", 0.875, 0.375, 0.306], ["P", 0.625, 0.625, 0.306], ["As", 0.875, 0.875, 0.306], ["Ga", 0.0044, 0.0, 0.2623], ["Ga", 0.2456, 0.25, 0.2623], ["Ga", 0.0044, 0.5, 0.2623], ["Ga", 0.2456, 0.75, 0.2623], ["Ga", 0.5044, 0.0, 0.2623], ["Ga", 0.7456, 0.25, 0.2623], ["Ga", 0.5044, 0.5, 0.2623], ["Ga", 0.7456, 0.75, 0.2623], ["P", 0.125, 0.375, 0.2185], ["As", 0.375, 0.125, 0.2185], ["P", 0.125, 0.875, 0.2185], ["As", 0.375, 0.625, 0.2185], ["P", 0.625, 0.375, 0.2185], ["As", 0.875, 0.125, 0.2185], ["P", 0.625, 0.875, 0.2185], ["As", 0.875, 0.625, 0.2185], ["Ga", 0.0044, 0.25, 0.1748], ["Ga", 0.2456, 0.0, 0.1748], ["Ga", 0.0044, 0.75, 0.1748], ["Ga", 0.2456, 0.5, 0.1748], ["Ga", 0.5044, 0.25, 0.1748], ["Ga", 0.7456, 0.0, 0.1748], ["Ga", 0.5044, 0.75, 0.1748], ["Ga", 0.7456, 0.5, 0.1748], ["P", 0.125, 0.125, 0.1311], ["As", 0.375, 0.375, 0.1311], ["P", 0.125, 0.625, 0.1311], ["As", 0.375, 0.875, 0.1311], ["P", 0.625, 0.125, 0.1311], ["As", 0.875, 0.375, 0.1311], ["P", 0.625, 0.625, 0.1311], ["As", 0.875, 0.875, 0.1311], ["Ga", 0.0023, 0.0073, 0.0858], ["Ga", 0.2401, 0.251, 0.0874], ["Ga", 0.0031, 0.5033, 0.0843], ["Ga", 0.2465, 0.7456, 0.0872], ["Ga", 0.5097, 0.9998, 0.0875], ["Ga", 0.7542, 0.243, 0.0864], ["Ga", 0.506, 0.503, 0.0869], ["Ga", 0.7489, 0.7454, 0.0854], ["P", 0.1279, 0.3753, 0.0407], ["As", 0.3755, 0.1275, 0.0444], ["P", 0.1196, 0.8721, 0.0446], ["As", 0.3779, 0.6279, 0.041], ["P", 0.6338, 0.3741, 0.0472], ["As", 0.8865, 0.1327, 0.0359], ["P", 0.6358, 0.8822, 0.0426], ["As", 0.8744, 0.6251, 0.0362], ["Ga", 0.003, 0.2824, 0.9876], ["Ga", 0.2814, 0.9594, 0.0115], ["Ga", 0.9905, 0.7742, 0.9934], ["Ga", 0.2744, 0.4754, 0.9987], ["Ga", 0.4995, 0.2662, 0.0055], ["Ga", 0.7743, 0.9839, 0.9947], ["Ga", 0.4992, 0.7731, 0.0017], ["Ga", 0.7594, 0.468, 0.9963], ["Sc", 0.0322, 0.9816, 0.807], ["O", 0.5455, 0.1189, 0.6058], ["O", 0.6865, 0.309, 0.7908], ["O", 0.6198, 0.0612, 0.7819], ["O", 0.0075, 0.999, 0.6001], ["Sc", 0.8429, 0.9233, 0.9023], ["O", 0.9719, 0.306, 0.5586], ["O", 0.0856, 0.1542, 0.4584], ["O", 0.6661, 0.8445, 0.7238], ["O", 0.7579, 0.9469, 0.5593], ["Sc", 0.6553, 0.6474, 0.905], ["Sc", 0.2237, 0.2334, 0.7818], ["Sc", 0.7152, 0.769, 0.6673], ["O", 0.0855, 0.2467, 0.7237], ["O", 0.2195, 0.814, 0.7414], ["O", 0.898, 0.4905, 0.6227], ["O", 0.0845, 0.7277, 0.6407], ["O", 0.3838, 0.8824, 0.9769], ["Sc", 0.3619, 0.7141, 0.7604], ["O", 0.665, 0.5816, 0.4651], ["Sc", 0.6062, 0.1168, 0.906], ["O", 0.6402, 0.2995, 0.8812], ["O", 0.0629, 0.9852, 0.6952], ["O", 0.144, 0.283, 0.8474], ["O", 0.5605, 0.7385, 0.9498], ["O", 0.1361, 0.4396, 0.6562], ["O", 0.8891, 0.4506, 0.7059], ["Sc", 0.7924, 0.3729, 0.9053], ["O", 0.7703, 0.8114, 0.493], ["O", 0.2223, 0.3111, 0.4987], ["Sc", 0.0601, 0.9722, 0.5361], ["Sc", 0.0513, 0.4137, 0.5966], ["O", 0.8368, 0.736, 0.6213], ["O", 0.2656, 0.5014, 0.8695], ["Sc", 0.2316, 0.3504, 0.9042], ["O", 0.8868, 0.8833, 0.9684], ["Sc", 0.0233, 0.1871, 0.8805], ["O", 0.6762, 0.4909, 0.9464], ["O", 0.8965, 0.7578, 0.7037], ["O", 0.5745, 0.222, 0.957], ["O", 0.9856, 0.2359, 0.6448], ["Sc", 0.5828, 0.9645, 0.5755], ["O", 0.2761, 0.1146, 0.6715], ["O", 0.8014, 0.2996, 0.4828], ["O", 0.5916, 0.6581, 0.6336], ["Sc", 0.425, 0.0444, 0.6491], ["Sc", 0.1691, 0.7002, 0.5829], ["O", 0.4093, 0.6488, 0.7025], ["Sc", 0.827, 0.3375, 0.6564], ["O", 0.4911, 0.594, 0.7954], ["O", 0.1055, 0.5976, 0.7128], ["O", 0.769, 0.5178, 0.8694], ["Sc", 0.1619, 0.6355, 0.9107], ["O", 0.16, 0.627, 0.4585], ["Sc", 0.4447, 0.7715, 0.6417], ["O", 0.3894, 0.2106, 0.7675], ["O", 0.1946, 0.4072, 0.7726], ["Sc", 0.0906, 0.7038, 0.764], ["O", 0.4132, 0.8986, 0.5965], ["O", 0.5245, 0.5195, 0.8799], ["Sc", 0.4414, 0.8389, 0.9124], ["O", 0.7843, 0.2148, 0.7011], ["Sc", 0.5348, 0.9552, 0.7359], ["O", 0.2062, 0.2884, 0.5975], ["Sc", 0.7982, 0.9909, 0.4977], ["Sc", 0.6002, 0.9083, 0.8325], ["O", 0.1719, 0.053, 0.7777], ["Sc", 0.1615, 0.252, 0.6624], ["O", 0.4843, 0.837, 0.7813], ["O", 0.8929, 0.057, 0.7731], ["O", 0.4279, 0.3226, 0.5697], ["O", 0.7274, 0.0274, 0.8589], ["O", 0.7353, 0.5568, 0.7928], ["Sc", 0.7343, 0.5527, 0.5984], ["O", 0.3096, 0.7353, 0.8927], ["Sc", 0.2595, 0.5549, 0.5054], ["Sc", 0.5396, 0.5134, 0.679], ["O", 0.0341, 0.797, 0.5538], ["O", 0.4988, 0.9883, 0.8833], ["O", 0.8369, 0.985, 0.6799], ["Sc", 0.3954, 0.6228, 0.8507], ["Sc", 0.0546, 0.4346, 0.7348], ["O", 0.5095, 0.965, 0.5139], ["Sc", 0.962, 0.6185, 0.6681], ["O", 0.0295, 0.5959, 0.867], ["O", 0.5473, 0.1058, 0.6964], ["Sc", 0.2561, 0.5768, 0.6753], ["O", 0.284, 0.7198, 0.535], ["Sc", 0.7795, 0.478, 0.5036], ["O", 0.6568, 0.4146, 0.6377], ["Sc", 0.9803, 0.8871, 0.6499], ["Sc", 0.6038, 0.2997, 0.5903], ["Sc", 0.9782, 0.2733, 0.4971], ["O", 0.8706, 0.2537, 0.8639], ["O", 0.2, 0.4896, 0.9481], ["O", 0.5438, 0.7558, 0.8662], ["O", 0.9959, 0.5491, 0.7859], ["Sc", 0.2247, 0.9815, 0.7188], ["O", 0.8013, 0.7572, 0.8858], ["Sc", 0.5114, 0.3769, 0.9234], ["Sc", 0.9424, 0.1244, 0.7101], ["O", 0.7373, 0.8069, 0.7999], ["Sc", 0.7394, 0.4483, 0.7424], ["O", 0.0901, 0.732, 0.953], ["O", 0.1757, 0.5204, 0.5665], ["O", 0.9728, 0.9313, 0.4805], ["O", 0.5796, 0.3892, 0.722], ["Sc", 0.6289, 0.4513, 0.8312], ["O", 0.9681, 0.4607, 0.4865], ["O", 0.677, 0.6058, 0.7119], ["O", 0.7252, 0.0218, 0.9408], ["O", 0.3788, 0.4375, 0.6589], ["O", 0.6856, 0.4202, 0.5549], ["O", 0.9906, 0.0096, 0.8682], ["Sc", 0.63, 0.692, 0.7679], ["O", 0.6147, 0.9093, 0.6405], ["O", 0.3311, 0.8681, 0.4648], ["O", 0.6673, 0.0869, 0.4642], ["Sc", 0.7623, 0.1512, 0.8137], ["O", 0.8706, 0.3669, 0.9671], ["O", 0.7601, 0.2034, 0.6141], ["O", 0.2362, 0.6484, 0.8014], ["Sc", 0.8539, 0.7783, 0.554], ["Sc", 0.9167, 0.1508, 0.5881], ["O", 0.9267, 0.105, 0.5267], ["O", 0.4097, 0.3903, 0.9813], ["O", 0.9767, 0.82, 0.7914], ["Sc", 0.3245, 0.4363, 0.601], ["Sc", 0.1392, 0.4953, 0.8245], ["O", 0.4142, 0.5048, 0.4874], ["Sc", 0.3457, 0.8897, 0.5254], ["O", 0.3173, 0.6501, 0.6217], ["O", 0.3987, 0.9075, 0.6909], ["Sc", 0.2858, 0.2159, 0.5462], ["Sc", 0.6961, 0.0833, 0.6591], ["O", 0.8118, 0.611, 0.5457], ["O", 0.3834, 0.2796, 0.9009], ["Sc", 0.8764, 0.6403, 0.8365], ["Sc", 0.8341, 0.8756, 0.7496], ["O", 0.0802, 0.2443, 0.937], ["Sc", 0.5529, 0.2283, 0.7482], ["O", 0.2343, 0.0368, 0.5388]]}, "structure_after_r2scan": {"lattice_angstrom": [[11.115, 0.0, 0.0], [0.0, 11.115, 0.0], [0.0, 0.0, 31.787]], "sites_fractional": [["Ga", 0.0153, 0.0155, 0.4336], ["Ga", 0.2127, 0.2508, 0.4412], ["Ga", 0.0252, 0.531, 0.4363], ["Ga", 0.253, 0.7563, 0.4325], ["Ga", 0.4951, 0.9784, 0.4534], ["Ga", 0.7089, 0.2215, 0.436], ["Ga", 0.5118, 0.5178, 0.4425], ["Ga", 0.7258, 0.7281, 0.4434], ["P", 0.1221, 0.3827, 0.3924], ["As", 0.3717, 0.1245, 0.4051], ["P", 0.1255, 0.8796, 0.3918], ["As", 0.383, 0.626, 0.392], ["P", 0.61, 0.3706, 0.3963], ["As", 0.8662, 0.1247, 0.3924], ["P", 0.6136, 0.8662, 0.399], ["As", 0.8747, 0.6352, 0.3956], ["Ga", 0.0021, 0.2505, 0.3501], ["Ga", 0.2519, 0.0057, 0.3521], ["Ga", 0.0036, 0.7526, 0.3496], ["Ga", 0.2491, 0.5015, 0.3498], ["Ga", 0.4947, 0.2443, 0.3526], ["Ga", 0.738, 0.9921, 0.352], ["Ga", 0.5062, 0.7511, 0.3493], ["Ga", 0.7449, 0.4972, 0.3531], ["P", 0.125, 0.125, 0.306], ["As", 0.375, 0.375, 0.306], ["P", 0.125, 0.625, 0.306], ["As", 0.375, 0.875, 0.306], ["P", 0.625, 0.125, 0.306], ["As", 0.875, 0.375, 0.306], ["P", 0.625, 0.625, 0.306], ["As", 0.875, 0.875, 0.306], ["Ga", 0.0044, 0.0, 0.2623], ["Ga", 0.2456, 0.25, 0.2623], ["Ga", 0.0044, 0.5, 0.2623], ["Ga", 0.2456, 0.75, 0.2623], ["Ga", 0.5044, 0.0, 0.2623], ["Ga", 0.7456, 0.25, 0.2623], ["Ga", 0.5044, 0.5, 0.2623], ["Ga", 0.7456, 0.75, 0.2623], ["P", 0.125, 0.375, 0.2185], ["As", 0.375, 0.125, 0.2185], ["P", 0.125, 0.875, 0.2185], ["As", 0.375, 0.625, 0.2185], ["P", 0.625, 0.375, 0.2185], ["As", 0.875, 0.125, 0.2185], ["P", 0.625, 0.875, 0.2185], ["As", 0.875, 0.625, 0.2185], ["Ga", 0.0044, 0.25, 0.1748], ["Ga", 0.2456, 0.0, 0.1748], ["Ga", 0.0044, 0.75, 0.1748], ["Ga", 0.2456, 0.5, 0.1748], ["Ga", 0.5044, 0.25, 0.1748], ["Ga", 0.7456, 0.0, 0.1748], ["Ga", 0.5044, 0.75, 0.1748], ["Ga", 0.7456, 0.5, 0.1748], ["P", 0.125, 0.125, 0.1311], ["As", 0.375, 0.375, 0.1311], ["P", 0.125, 0.625, 0.1311], ["As", 0.375, 0.875, 0.1311], ["P", 0.625, 0.125, 0.1311], ["As", 0.875, 0.375, 0.1311], ["P", 0.625, 0.625, 0.1311], ["As", 0.875, 0.875, 0.1311], ["Ga", 0.0032, 0.0057, 0.0861], ["Ga", 0.2411, 0.2496, 0.0875], ["Ga", 0.0034, 0.5031, 0.0845], ["Ga", 0.2469, 0.7444, 0.0871], ["Ga", 0.51, 0.9986, 0.0877], ["Ga", 0.7542, 0.2421, 0.0868], ["Ga", 0.5053, 0.503, 0.0872], ["Ga", 0.7487, 0.7446, 0.0856], ["P", 0.1286, 0.3749, 0.0411], ["As", 0.3743, 0.1235, 0.0442], ["P", 0.1183, 0.8691, 0.0442], ["As", 0.3759, 0.6245, 0.0402], ["P", 0.633, 0.3733, 0.0477], ["As", 0.8849, 0.129, 0.0362], ["P", 0.634, 0.8791, 0.0422], ["As", 0.8729, 0.6234, 0.036], ["Ga", 0.0035, 0.2771, 0.9902], ["Ga", 0.2795, 0.9561, 0.0109], ["Ga", 0.9902, 0.7706, 0.993], ["Ga", 0.2737, 0.4708, 0.9972], ["Ga", 0.4997, 0.263, 0.0069], ["Ga", 0.7734, 0.9781, 0.9951], ["Ga", 0.4971, 0.7692, 0.0014], ["Ga", 0.7587, 0.4651, 0.9966], ["Sc", 0.0263, 0.9683, 0.8075], ["O", 0.5243, 0.1219, 0.6061], ["O", 0.6914, 0.3029, 0.7908], ["O", 0.6164, 0.0601, 0.7822], ["O", 0.9832, 0.0164, 0.5969], ["Sc", 0.8333, 0.9135, 0.9027], ["O", 0.9311, 0.3229, 0.551], ["O", 0.0792, 0.1578, 0.4576], ["O", 0.6445, 0.8468, 0.7259], ["O", 0.7395, 0.951, 0.5578], ["Sc", 0.6492, 0.6397, 0.9047], ["Sc", 0.2294, 0.2216, 0.7944], ["Sc", 0.6926, 0.7822, 0.6679], ["O", 0.0344, 0.2481, 0.7122], ["O", 0.1784, 0.8251, 0.7382], ["O", 0.8802, 0.4969, 0.6224], ["O", 0.055, 0.7336, 0.6387], ["O", 0.3798, 0.8768, 0.976], ["Sc", 0.3294, 0.7306, 0.7583], ["O", 0.6601, 0.5797, 0.4631], ["Sc", 0.5991, 0.1087, 0.908], ["O", 0.6476, 0.2875, 0.883], ["O", 0.0471, 0.0027, 0.6865], ["O", 0.1572, 0.232, 0.8541], ["O", 0.5531, 0.7286, 0.9488], ["O", 0.1459, 0.4191, 0.6481], ["O", 0.8646, 0.4518, 0.7049], ["Sc", 0.8019, 0.3616, 0.908], ["O", 0.7566, 0.8104, 0.492], ["O", 0.2199, 0.322, 0.4955], ["Sc", 0.0405, 0.9772, 0.5347], ["Sc", 0.0222, 0.4072, 0.5932], ["O", 0.8155, 0.7422, 0.6235], ["O", 0.2516, 0.4902, 0.8632], ["Sc", 0.2337, 0.3398, 0.9021], ["O", 0.8868, 0.8802, 0.9674], ["Sc", 0.0237, 0.1629, 0.886], ["O", 0.6762, 0.4836, 0.9458], ["O", 0.891, 0.752, 0.7119], ["O", 0.5742, 0.2173, 0.9583], ["O", 0.9587, 0.2604, 0.6309], ["Sc", 0.5631, 0.969, 0.5751], ["O", 0.2617, 0.1222, 0.6708], ["O", 0.7775, 0.3025, 0.4801], ["O", 0.5728, 0.665, 0.6356], ["Sc", 0.4101, 0.0488, 0.65], ["Sc", 0.1472, 0.6966, 0.5813], ["O", 0.3861, 0.6548, 0.702], ["Sc", 0.8075, 0.34, 0.6562], ["O", 0.4455, 0.6143, 0.7907], ["O", 0.0857, 0.5779, 0.7075], ["O", 0.7776, 0.5022, 0.8701], ["Sc", 0.1546, 0.626, 0.9094], ["O", 0.1582, 0.6236, 0.4567], ["Sc", 0.4211, 0.7747, 0.6432], ["O", 0.3935, 0.211, 0.7732], ["O", 0.1502, 0.3748, 0.7778], ["Sc", 0.0493, 0.7046, 0.7539], ["O", 0.3959, 0.8989, 0.595], ["O", 0.5249, 0.5084, 0.8777], ["Sc", 0.4305, 0.8286, 0.9127], ["O", 0.7678, 0.2048, 0.6983], ["Sc", 0.5164, 0.9619, 0.7377], ["O", 0.1754, 0.2667, 0.5892], ["Sc", 0.7798, 0.9908, 0.495], ["Sc", 0.5807, 0.908, 0.8336], ["O", 0.1542, 0.061, 0.775], ["Sc", 0.1251, 0.234, 0.6559], ["O", 0.4572, 0.8516, 0.7828], ["O", 0.8818, 0.0446, 0.7749], ["O", 0.4036, 0.3144, 0.5686], ["O", 0.7153, 0.0204, 0.8603], ["O", 0.7016, 0.5597, 0.7975], ["Sc", 0.7137, 0.5567, 0.5988], ["O", 0.3006, 0.7242, 0.8902], ["Sc", 0.2493, 0.5436, 0.5044], ["Sc", 0.5273, 0.5186, 0.68], ["O", 0.0113, 0.8048, 0.5552], ["O", 0.4873, 0.9811, 0.8852], ["O", 0.8147, 0.9726, 0.6773], ["Sc", 0.3933, 0.6113, 0.8507], ["Sc", 0.0269, 0.4219, 0.7345], ["O", 0.4933, 0.9699, 0.5152], ["Sc", 0.9374, 0.6258, 0.6669], ["O", 0.0205, 0.5981, 0.8649], ["O", 0.531, 0.1095, 0.697], ["Sc", 0.2447, 0.5697, 0.6733], ["O", 0.261, 0.7194, 0.5333], ["Sc", 0.766, 0.4764, 0.5046], ["O", 0.6415, 0.4212, 0.6385], ["Sc", 0.9611, 0.8964, 0.6436], ["Sc", 0.5788, 0.3065, 0.5914], ["Sc", 0.9548, 0.2759, 0.4913], ["O", 0.8771, 0.2406, 0.8661], ["O", 0.2049, 0.4811, 0.9452], ["O", 0.5334, 0.7472, 0.8655], ["O", 0.9648, 0.5468, 0.7827], ["Sc", 0.2029, 0.9904, 0.7161], ["O", 0.7911, 0.7477, 0.8858], ["Sc", 0.515, 0.3717, 0.9256], ["Sc", 0.9167, 0.1107, 0.7131], ["O", 0.7122, 0.805, 0.8024], ["Sc", 0.7251, 0.4625, 0.7448], ["O", 0.0861, 0.7218, 0.9523], ["O", 0.1591, 0.5154, 0.5656], ["O", 0.9591, 0.9313, 0.4789], ["O", 0.572, 0.392, 0.7234], ["Sc", 0.6418, 0.4263, 0.8367], ["O", 0.9525, 0.462, 0.482], ["O", 0.6584, 0.6139, 0.7149], ["O", 0.7191, 0.0139, 0.9414], ["O", 0.3778, 0.4501, 0.6536], ["O", 0.6626, 0.4244, 0.5556], ["O", 0.981, 0.9919, 0.8683], ["Sc", 0.5985, 0.694, 0.7702], ["O", 0.5902, 0.9149, 0.6415], ["O", 0.3475, 0.8636, 0.4634], ["O", 0.6488, 0.0805, 0.4613], ["Sc", 0.7584, 0.143, 0.8166], ["O", 0.8733, 0.3651, 0.9688], ["O", 0.733, 0.2078, 0.6126], ["O", 0.1973, 0.6503, 0.7915], ["Sc", 0.8328, 0.7814, 0.5529], ["Sc", 0.8839, 0.163, 0.5814], ["O", 0.9065, 0.1107, 0.5213], ["O", 0.41, 0.3852, 0.9809], ["O", 0.9548, 0.8105, 0.7949], ["Sc", 0.2886, 0.4145, 0.6016], ["Sc", 0.121, 0.5126, 0.8194], ["O", 0.4082, 0.5109, 0.4862], ["Sc", 0.3319, 0.8859, 0.5271], ["O", 0.2867, 0.668, 0.6233], ["O", 0.3771, 0.9125, 0.6926], ["Sc", 0.2714, 0.2097, 0.5409], ["Sc", 0.6783, 0.0845, 0.6581], ["O", 0.7946, 0.6128, 0.5464], ["O", 0.3908, 0.2793, 0.8983], ["Sc", 0.8652, 0.6392, 0.836], ["Sc", 0.8101, 0.8689, 0.755], ["O", 0.0791, 0.2364, 0.9399], ["Sc", 0.5522, 0.229, 0.7492], ["O", 0.2169, 0.0291, 0.5339]]}, "definitions": "The barrier for holes is the channel's valence edge less the insulator's, and that for electrons is the insulator's conduction edge less the channel's. By our own rule, the glass's valence edge passes over one filled level for every 20 anions, which in oxides usually puts it 0.2 to 0.7 eV under the highest, and with nitrogen can put it further. Its conduction edge passes over up to as many empty levels that are spread over fewer than ten atoms.", "run_times": ["r²SCAN and HSE06 on the channel's crystal in our DFT code (8 atoms): 49 s on 16 vCPUs (AMD EPYC).", "melt, quench and vibrations of the glass with PET-MAD, 6 runs (105 atoms): 959 to 2,937 s each on 4 vCPUs (AMD EPYC, Intel Xeon).", "r²SCAN relaxation of the glass in our DFT code, 6 runs (105 atoms): 75 to 466 s each on 16 vCPUs (AMD EPYC, Intel Xeon).", "levels of the glass in our DFT code, once with HSE06 and twice with dielectric-dependent PBE0, 6 runs (105 atoms): 253 to 497 s each on 16 vCPUs (AMD EPYC).", "melt and quench of the insulator on the channel with PET-MAD, 10 runs (230 atoms): 582 to 1,174 s each on 16 vCPUs (AMD EPYC, Intel Xeon).", "r²SCAN relaxation of the stack in our DFT code, 10 runs (230 atoms): 200 to 709 s each on 16 vCPUs (AMD EPYC, Intel Xeon)."]}